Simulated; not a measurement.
{"formula": "MgIr6Si4", "space_group": "P-6m2", "property": "optical response and colour of a metal", "method": {"name": "r²SCAN", "program": "dft", "known_error": "In our tests on 21 metals, its reflectance near 633 nm missed the measured one by 4 percentage points in the median, but by 19 to 28 in copper, TiN and AuAl₂, and in an earlier test by 38 in VN."}, "notes": ["The spectrum is that of independent particles, without local fields or spin–orbit coupling. The free electrons' damping isn't calculated, but taken as 0.1 eV. The transitions between bands are smeared by 0.1 eV, and their lifetimes, which would smooth peaks and dips, are left out.", "A reflectance is a flat surface's at normal incidence, and the colour is that of its mirror reflection in daylight. They and ε are means over polarisations. The film is free-standing and has that mean ε, and the sunlight is AM1.5G. The sphere is far smaller than the wavelength, and a value for a range is a mean over photon energy.", "The lowest plasmon is taken as the first energy at which ε₁ rises through zero with an ε₂ under 2, or under 5 if that zero is sharp."], "structure": {"cell": {"a": 7.015, "c": 3.705}, "sites": [["Mg", "1a", 0, 0, 0], ["Ir", "3j", 0.5339, 0.4661, 0], ["Ir", "3k", 0.1942, 0.8058, 0.5], ["Si", "1c", "1/3", "2/3", 0], ["Si", "3k", 0.806, 0.194, 0.5]], "relaxed_in": "r²SCAN", "starting_structure": "a calculated one from the Alexandria database"}, "values": {"unscreened_plasma_energy_of_free_electrons_eV": 3.46, "polarisation_of_plasmon_and_onset": "none, as they are those of the mean ε", "lowest_plasmon_eV": null, "interband_onset_eV": null, "reflectance_percent": {"450 nm": 45, "550 nm": 48, "633 nm": 50, "650 nm": 51}, "permittivity_at_633_nm": {"ε1": 4.9, "ε2": 19}, "interband_ε2": {"0.5 eV": 47, "0.75 eV": 22, "1 eV": 20, "1.25 eV": 23, "1.5 eV": 26, "2 eV": 19, "3 eV": 12, "5 eV": 10}, "colour_CIELAB": {"L*": 75, "a*": -1, "b*": 4, "C*": 4}, "sunlight_absorbed_by_an_opaque_piece_percent": 49, "daylight_through_a_10_nm_film_percent": 25, "width_of_hyperbolic_range_eV": 0.0, "absorption_of_a_small_sphere_in_water_um2_per_um3": {"400 to 700 nm": 14, "700 to 1350 nm": 4.7}, "mean_interband_ε2_from_800_to_2500_nm": 25}, "ground_state": {"method": "r²SCAN", "program": "dft", "energy_above_hull_meV_per_atom": 9, "magnetic_order": "none"}, "notes_on_the_results": {"notes": ["The mean ε₁ first rises through zero at 0.84 eV, but with an ε₂ of 20 that is too damped to count as a plasmon. The mean ε has no plasmon up to 24 eV.", "Up to 8 eV, the mean ε₂ of the transitions between bands has a local peak of 26 at 1.4 eV. It is already over 1 at 0.3 eV, the lowest energy that is looked at, so no onset is given.", "At 633 nm, depending on the polarisation, it reflects 53% across c and 45% along c, a contrast of 8 points.", "The absorption of a small sphere of it in water has no strong, clear peak between 0.5 and 5 eV, but rises to 33 μm² per μm³ by 5 eV. The sphere's plasmon needs ε₁ near −3.5 and a small ε₂.", "From 6.21 eV to 7.42 eV, ε₁ is negative for one polarisation and positive for another, and that is the widest of several such stretches. But to count as hyperbolic it has to be larger in size than ε₂ in both, and no such range is 0.05 eV wide. Within that stretch it comes nearest at 6.80 eV, where ε is 1.6 + 7.7i across c and −0.99 + 8.5i along c."]}, "run_times": {"this_property": ["r²SCAN single point with independent-particle optics (11 atoms, 432 k-points, 144 bands, k·p interpolation between the k-points): 1.7 min on 4 vCPUs (AMD EPYC)."]}}